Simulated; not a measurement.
{"formula": "CaIrO3", "space_group": "Cmcm", "property": "the elastic constants, and the bulk, shear and Young's moduli", "method": {"name": "small strains, starting from the crystal as relaxed in revPBE+D3", "program": "our DFT code", "run_in": "revPBE+D3", "as_run": ["Our DFT code strained the relaxed crystal, in revPBE+D3."], "in_general": "The cell is strained slightly along each independent direction, its atoms are relaxed, and the elastic constants are read from the stresses, in the ground state's own method and magnetic order. The moduli are Hill's means for a dense polycrystal at 0 K. They say how a perfect crystal gives at first, and nothing of when it yields or breaks. Our DFT code, VASP or ABINIT gives the forces and stresses, and our own scripts fit the constants to them. Outside our DFT code they also relax the atoms, and they correct VASP's stress for its cutoff.", "caveats": ["The ground state's runs didn't search the filling of the open d or f shell, so a state of lower energy, perhaps with a gap, may have been missed."]}, "notes": ["Our DFT code strained the relaxed crystal, in revPBE+D3."], "structure": {"cell": {"a": 3.183, "b": 9.742, "c": 7.302}, "sites": [["Ca", "4c", 0, 0.2481, 0.25], ["Ir", "4a", 0, 0, 0], ["O", "4c", 0, 0.9219, 0.25], ["O", "8f", 0, 0.3732, 0.5505]], "relaxed_in": "revPBE+D3", "starting_structure": "a measured one from the Crystallography Open Database"}, "values": {"bulk_modulus_in_GPa": 167, "shear_modulus_in_GPa": 77, "Young's_modulus_in_GPa": 201}, "notes_on_the_results": {"notes": ["Elastic constants in GPa (atoms relaxed under strains of about 2%, x along a and y in the plane of a and b): C₁₁ = 381, C₁₂ = 95.1, C₁₃ = 72.0, C₂₂ = 223, C₂₃ = 121, C₃₃ = 341, C₄₄ = 63.6, C₅₅ = 50.8, C₆₆ = 78.3.", "A polycrystal, by Hill's mean: bulk modulus 167 GPa, shear modulus 77.2 GPa, Young's modulus 201 GPa, Poisson's ratio 0.30."]}, "run_times": {"this_calculation": ["Our DFT code, revPBE+D3 relaxation in a fixed cell for the elastic constants, 7 runs (20 atoms, 1,296 k-points, spin-polarised): from 2.3 min (3 steps) to 11 min (7 steps) on 16 vCPUs, summing to 45 min."]}}